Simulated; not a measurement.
{"formula": "V5Ga4", "space_group": "I4/mmm", "property": "magnetic ground state among collinear orders", "method": {"name": "r²SCAN", "program": "dft", "known_error": "On metals of V to Ni other than oxides and halides in our tests, it told rightly whether a magnet has a net moment or is an antiferromagnet in 82 of 96, made strong magnets' net moments 14% too large on average, and gave moments to 13 of 22 that have no magnetic order. Its competing phases and elements may have used any of our builds. Put on one zero, their energies agreed within 0.13 meV per atom in nine of ten, but about one magnetic run in fifty ended in another state."}, "notes": ["The moments are spins alone, and a site's is that within a sphere whose radius is about 0.4 of its atom's shortest bond.", "A label such as V1 counts that element's sites, in the structure's order.", "Plain r²SCAN's moments in the antiferromagnetic metals that we tested were about right where the measured ones are large, but 1 to 2 μB too high where those are about 2 μB or less. Plain r²SCAN also gives moments, small or large, to many metals that have no magnetic order."], "caution": "Some of these results are doubtful; see the notes after them.", "structure": {"cell": {"a": 8.601, "c": 3.411}, "sites": [["V", "2a", 0, 0, 0], ["V", "8h", 0.3278, 0.3278, 0], ["Ga", "8i", 0.3177, 0, 0]], "relaxed_in": "r²SCAN", "starting_structure": "a calculated one from the Alexandria database"}, "values": {"magnetic_order": "antiferromagnetic", "kind_of_order_is_decided_in_this_method": false, "net_moment_μB_per_formula_unit": 0.0, "site_moments_μB": {"V1": [0.65, -0.65], "V2": [0.45, -0.45]}, "list_of_orders": [{"order": "the ground state's order (spins opposed in all of the V2–V2 pairs at 2.55 Å)", "energy_meV_per_magnetic_atom": -0.9}, {"order": "no moments", "energy_meV_per_magnetic_atom": 0}]}, "ground_state": {"method": "r²SCAN", "program": "dft", "energy_above_hull_meV_per_atom": 105}, "notes_on_the_results": {"notes": ["By their coarse meshes of k-points, the list's energies can be several meV off.", "Another structure of this formula, one built by analogy with a form of Nb₅Ga₄, in space group P6_3/mcm, lies 62 meV per atom below the crystal.", "The magnetic order is undecided, since the lowest states are too close to rank with confidence. The values are for one of them. Spins are opposed in all of the V2–V2 pairs at 2.55 Å and in all of the V1–V2 pairs at 2.70 Å. The spins form alternating (001) layers, 1.7 Å apart. DFT often gives a metal weak moments that the real one lacks, so this one's may not be real.", "This is the lowest state found from 12 collinear starts. The list's distances and energies, per V, are from rougher runs with fewer k-points, on the structure relaxed from parallel spins. With the two compared states relaxed and with the full k-points, this state lies 1.2 meV per V below the state without moments."]}}